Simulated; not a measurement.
{"formula": "SrZr6O2F22", "space_group": "P6_3mc", "property": "point defect", "of": {"defect": "Al on Zr's site", "site": ["Zr", "6c", 0.1791, 0.8209, 0.652]}, "method": {"name": "r²SCAN supercell at one k-point, searched from several starting structures in PBEsol, corrected for its size, and set against HSE06's band edges", "program": "VASP 6.6.1, with our DFT code for the band edges and the permittivity, and pydefect 0.10.1 for the correction", "known_error": "Twenty-four acceptors' levels were 0.26 eV from measured ones on average, and mostly too deep; formation energies were 0.5 eV off for Schottky and Frenkel pairs, nearly all in halides, and a like calculation of neutral oxygen vacancies was 0.8 eV off."}, "notes": ["Only the nearest neighbours are listed, so longer bonds may be left out.", "The remaining notes are on the crystal's structure and ground state.", "The gap of a halide in r²SCAN is typically 25 to 35% too narrow, by our tests."], "caution": "Some of these results are doubtful; see the notes after them.", "values": {"stable_charges": null, "transition_levels": null, "formation_energy_with_fermi_level_at_valence_band_top_eV": null, "formation_energy_with_fermi_level_in_mid_gap_eV": null}, "structure": {"cell": {"a": 7.51, "c": 15.03}, "sites": [["Sr", "2b", "1/3", "2/3", 0.0069], ["Zr", "6c", 0.1731, 0.8269, 0.3751], ["Zr", "6c", 0.1791, 0.8209, 0.652], ["O", "2b", "1/3", "2/3", 0.3535], ["O", "2b", "1/3", "2/3", 0.6772], ["F", "2a", 0, 0, 0.3074], ["F", "6c", 0.1135, 0.8865, 0.118], ["F", "6c", 0.1244, 0.8756, 0.9275], ["F", "6c", 0.1971, 0.8029, 0.5148], ["F", "6c", 0.4918, 0.5082, 0.1143], ["F", "6c", 0.493, 0.507, 0.9114], ["F", "12d", 0.0019, 0.331, 0.7635]], "relaxed_in": "r²SCAN", "starting_structure": "a guess, made by putting other elements into another crystal's structure, and relaxing or resizing it with learned potentials"}, "ground_state": {"method": "r²SCAN", "program": "our DFT code", "energy_above_hull_meV_per_atom": 0, "magnetic_order": "none"}, "notes_on_the_results": {"notes": ["The perfect crystal gains by a distortion that a defect or a carrier set off in another calculation, so it is probably unstable at 0 K, and these numbers are for the undistorted form.", "Charges from +1 to −1 were calculated, in a supercell of 186 atoms whose images lie 13.0 Å apart. There, at one mean-value k-point, away from Γ, VASP relaxed ten defect structures with PBEsol, and then, with r²SCAN, the best at each charge that the defect held. A relaxation stops, often at its first step in the second functional, once it is predicted to gain under 4 meV more in the first or 8 meV in the second, and that gain is counted. One that runs out of steps may have up to 50 meV left. The size correction (after Kumagai and Oba) uses a static permittivity of 11 to 32 by axis. Of two sites it is on the one that is lowest at a charge of −1, by 0.68 eV in PBEsol. Its other charges were started only there, and on another site its levels may differ.", "The band edges are HSE06's, by our DFT code, 6.8 eV apart. Aligned by the mean electrostatic potential, HSE06's valence-band top lies 0.80 eV below r²SCAN's, and its conduction-band bottom 0.49 eV above r²SCAN's, whose gap is 5.48 eV with the supercell's settings. Unless it is said below, a deep level stays put while those edges move, so its depth changes by that edge's shift.", "The defect's levels aren't settled, since at a charge of +1 a run didn't finish or didn't settle.", "The study goes on without counting those runs of the defect, so none of the numbers below is settled. That leaves no calculated state at a charge of +1, though one there may be stable. It may lie far lower, so any formation energy below may be far too high, and any charge beyond those that were calculated is a guess. As the Fermi level rises through the gap, the defect's charge goes from 0 to −1. (0/−1) lies 2.04 eV above the valence-band top and 4.73 eV below the conduction-band bottom: its hole traps itself on a single O (one with 3 Zr neighbours). That comes from the closed shell's own orbital, counted from the band edge, which avoids the self-interaction that spreads such a carrier. This level moves with that edge, so HSE06's shift is no part of its depth. A missing state could only deepen the acceptor level.", "At a charge of −1, it has 5 F at 1.85 to 1.99 Å and 1 O at 1.88 Å, where Zr had 1 O at 2.04 Å and 7 F at 2.08 to 2.23 Å (of which 2 F are now 2.62 to 2.88 Å away), and lies 0.4 Å off the site. At a charge of 0 the defect has the trapped hole. 81% of its orbital is on one O. The O's 3 bonds to Zr, of 2.12 Å, lengthen by between 0.15 and 0.18 Å. The O moves 0.22 Å relative to those neighbours.", "Formation energy, not settled: 1.90 eV with the Fermi level in mid-gap (3.24 eV at the valence-band top and −1.49 eV at the conduction-band bottom), under the conditions of growth that favour the defect most, with chemical potentials, counted from the elements at 0 K, of −7.36 eV for Al and −9.40 eV for Zr, in equilibrium with O₂ gas at 1000 K and 1 bar, solid ZrF₄ from the Materials Project, solid SrZrF₆ from the Materials Project and solid AlF₃ from the Materials Project. Where the energy is below zero, the defect would form until it had moved the Fermi level.", "At a charge of 0 the defect can capture an electron from the conduction-band bottom, which frees 4.73 eV. Its luminescence isn't settled, since its levels aren't, so these numbers are only for information. The atoms then move, by 3.1 amu^½ Å in mass-weighted distance, and give 1.75 eV to phonons, so the emission peaks at 2.99 eV. Of that relaxation, 0.42 eV is the correction for the cell's size, mostly for the ions' polarisation beyond it. The motion and its forces are only those within the cell. By the forces that set off that motion, the phonons' mean energy is 49 meV, and so the Huang–Rhys factor is 36. That makes the band 0.69 eV wide at half its height in the cold, and 0.80 eV at 300 K. The two states' parabolas cross 1.3 eV up, which is the classical barrier to capture without light. Any error in HSE06's gap passes into these energies.", "At a charge of +1 at least one starting structure didn't settle, or rearranged the whole cell, and is left out."]}, "run_times": {"this_property": ["Our DFT code, r²SCAN single point (62 atoms, 18 k-points): 38 s on 4 vCPUs (AMD EPYC).", "Our DFT code, HSE06 single point with band energies (62 atoms, 18 k-points, bands at 1 k-point): 3.6 min on 32 vCPUs (AMD EPYC).", "Our DFT code, r²SCAN single point with band energies (62 atoms, 32 k-points, bands at 4 k-points): 21 s on 16 vCPUs (AMD EPYC).", "Our DFT code, r²SCAN DFPT Γ-point phonons, permittivity and Born charges with their ground state (62 atoms, 18 k-points, further k-points of its own for the field's response): 4.3 min on 16 vCPUs (AMD EPYC).", "pydefect, finite-size charge corrections, 22 runs: 2 to 4 s each on 4 vCPUs, summing to 61 s.", "Its runs, timed or not, include those on the perfect crystal, and any on an element, but not those behind its hull of competing phases."]}}